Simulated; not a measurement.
{"formula": "BiMnO(PO4)", "space_group": "P-1", "property": "orbital make-up of the electronic states", "method": {"name": "r²SCAN+U (U = 1.7 eV on Mn), with Löwdin's projections of the states", "program": "our DFT code", "known_error": "In our tests on eleven compounds of Cr to Ni, VASP's U, which acts on other orbitals than our DFT code's, gave the d states 1 to 9 points more of the valence edge, in one made the lowest empty state another band's, and moved the d states' centre up by up to 0.4 eV and the anion's p down by up to 0.6 in the five where those were compared, while another choice of orbitals often changes a share by 10 to 60% of itself."}, "notes": ["Our DFT code projects the states on free atoms' orbitals, made orthogonal by Löwdin's method, and our own script averages over energy, so counts and shares are approximate.", "A shell's centre is the mean energy of the middle 80% of its filled states, over all its element's atoms, and its marks are the means around their 10% and 90% points. Its count includes its share of the bonds, so a formally empty shell has one too.", "What a shell has below the lowest energy that is counted, as in the 2s bands of N, O and F, is left out, so its count can be short.", "Energies are from the valence-band top, and states are counted down to −12 eV, or −17 for Bi 6s. A shell may have gaps between its marks, so its centre is a mean and needn't be a level. Weight in a distant band can pull a mark far out, and the centre too.", "The U lowers the filled states of the shell that it acts on and raises the empty ones, so these figures depend on its size.", "The shares of the highest filled and the lowest empty state are means over any states that are degenerate with them. Those within 0.3 eV can differ, since a flatter band nearby can outweigh that state.", "The rest of the states lies in shells that aren't named, such as most elements' outer s, or in no orbital, as between the atoms. Most metals' empty p shells aren't projected on, so their neighbours' counts and shares take in part of that weight.", "These states are calculated without spin–orbit coupling, which would split Bi 6p.", "The remaining notes are on the crystal's structure and ground state.", "In our tests on oxides of divalent Mn or Ni, the gap in r²SCAN with a U was mostly too narrow, by up to 1.8 eV.", "With spin–orbit coupling a gap in r²SCAN+U is usually too narrow, so it needn't be nearer the real one than the gap without.", "r²SCAN+U can choose the wrong magnetic order, or give one to a crystal that really has none."], "values": {"filled_shells": {"Bi 6s": {"electrons_per_atom": 1.7, "centre_eV": -8.99, "lower_mark_eV": -11.2, "upper_mark_eV": -2.2}, "Bi 6p": {"electrons_per_atom": 1.4, "centre_eV": -4.54, "lower_mark_eV": -7.6, "upper_mark_eV": -1.8}, "Mn 3d": {"electrons_per_atom": 5.2, "centre_eV": -2.05, "lower_mark_eV": -4.6, "upper_mark_eV": -0.2}, "P 3p": {"electrons_per_atom": 1.0, "centre_eV": -6.22, "lower_mark_eV": -7.1, "upper_mark_eV": -3.6}, "O 2p": {"electrons_per_atom": 5.1, "centre_eV": -3.87, "lower_mark_eV": -7.3, "upper_mark_eV": -1.6}}, "shares_within_0.3_eV_of_the_valence_band_top_percent": {"Mn 3d": 53, "O 2p": 41, "Bi 6p": 2, "the rest": 4}, "shares_within_0.3_eV_of_the_conduction_band_bottom_percent": {"Bi 6p": 63, "O 2p": 15, "Bi 6s": 4, "Mn 3d": 2, "P 3p": 2, "the rest": 16}, "shares_of_the_highest_filled_state_percent": {"Mn 3d": 51, "O 2p": 43, "Bi 6p": 1, "the rest": 4}, "shares_of_the_lowest_empty_state_percent": {"Bi 6p": 62, "O 2p": 13, "Bi 6s": 4, "Mn 3d": 3, "P 3p": 2, "the rest": 16}}, "structure": {"cell": {"a": 5.322, "b": 6.748, "c": 6.792, "alpha": 110.26, "beta": 107.37, "gamma": 97.79}, "sites": [["Bi", "2i", 0.105, 0.2695, 0.047], ["Mn", "2i", 0.3298, 0.8718, 0.7085], ["P", "2i", 0.3349, 0.3247, 0.6212], ["O", "2i", 0.1063, 0.2815, 0.395], ["O", "2i", 0.2207, 0.176, 0.7219], ["O", "2i", 0.2626, 0.9998, 0.0451], ["O", "2i", 0.4057, 0.7285, 0.4106], ["O", "2i", 0.4048, 0.5695, 0.7833]], "relaxed_in": "r²SCAN+U (U = 1.7 eV on Mn)", "starting_structure": "a calculated one from the Open Quantum Materials Database"}, "ground_state": {"method": "r²SCAN+U", "program": "our DFT code", "energy_above_hull_meV_per_atom": 0, "magnetic_order": "antiferromagnetic"}, "run_times": {"this_property": ["Our DFT code, r²SCAN+U single point with density of states (32 atoms, 60 k-points, 440-point k-mesh for the density of states, spin-polarised): 2.2 min on 16 vCPUs (AMD EPYC)."]}}